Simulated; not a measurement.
{"what": "The passage of one Y atom through monolayer h-BN with a divacancy.", "series": ["Metals through monolayer h-BN with a divacancy (the metal changes)", "Y through openings in monolayer h-BN (the opening changes)", "Y through sheets with a divacancy (the sheet changes)"], "method": "Plane-wave PAW DFT in our DFT code, with a smooth cutoff about 510 eV, Gaussian smearing of 0.01 eV, a dipole correction and a search for lower electronic states at each minimum and top. Structures, and every value that names no other method, are from r²SCAN+rVV10 on Γ alone, at its own lattice constant. The values of HSE06+rVV10, rev-vdW-DF2, RPBE are single points at those structures, and not their own minima or saddles. HSE06's rVV10 has our DFT code's own fitted damping. RPBE has no dispersion. The periodic cell is neutral, with one guest, and the sheet free-standing, with no substrate, metal film or field. Energies are static, with no zero-point or thermal terms, and with collinear spin and no spin–orbit coupling.", "search": "The learned potential PET-MAD-S 1.6 proposed the structures: it dropped the atom on up to ten spots of each face (or of one, where they're alike) and put it at 16 random places in the sheet, all within 2.5 Å of the defect's middle, and relaxed 10 ways through, of which 1 had its minima relaxed in DFT. The minima and tops given here were then relaxed in r²SCAN+rVV10, with every atom free and the cell fixed, the tops by a climbing elastic band. The atom was also dropped into the widest channel in r²SCAN+rVV10 itself. The path is the lowest over all those hops, which may be joined through copies by symmetry. Hops that looked far lower than the highest weren't climbed. No path was tried on which the atom stays behind in place of one of the sheet's, so a lower route may exist.", "lab_check": "The barriers are unchecked, as we found no measured one for a metal's passage through a known opening. Against related measurements, mostly on supported sheets or bulk crystals, r²SCAN+rVV10 missed two of our marks. Taking a top under the free atom's energy plus 0.3 eV as passable, it gave 4 of 5 reported outcomes (3 of them inferred with DFT's help), but not the only one that was blocked, Au at bilayer silica. For K on graphene it gave a binding 46% (0.46 eV) stronger, and a height just over 7% lower, than those on graphite, against marks of 25% and 7%. It met our marks on 6 bond lengths in graphene's holes (1.2% off on average; 4 are EXAFS fits of N-doped carbon powders) and on adatoms' sites and magnetism (5 of 6 right, but not Co's site).", "known_errors": "The search can miss a lower path or minimum. A second one, with other random starts and twice the effort, moved 5 of 58 random cases' barriers by over 0.1 eV: one down by 0.4 eV (53%), and four up by 8 to 14%. Another learned potential led DFT to a barrier over 0.1 eV lower in 2 of 27 (by 4 to 5%), and to such a deeper minimum in 1 of 28 (by 7% of its binding). Cells about twice as large moved 10 barriers by 0.05 eV on average (1.5% of their mean, but 45% of the smallest), and their binding energies by up to 7%, though the cases that depend most on the k-mesh weren't among them. In 4 cases VASP, on the same structures, differed by up to 0.02 eV in the barrier (at most 8%) and up to 0.13 eV in the binding energy (29% of that one).", "definitions": "A minimum counts if the guest has pulled none of the sheet's atoms from its place and lies within 3.3 Å of the defect's axis, or else only where no other was found. A landing is the lowest such one that an atom dropped from that side relaxed into, which can lie within the sheet, or at which the proposed paths stopped at over 0.5 Å from the middle on that side, if the way from there has the same top. A barrier is the path's top over that landing, so it leaves out the energy to get away again afterwards. The binding energy is the free atom's and the empty sheet's, less that of the deepest minimum that counts, which needn't lie on the path. A height is over the sheet's middle plane, as that lies about the atom. The solid metal is hcp Y.", "empty_sheet": {"cell": "B35N35", "unstrained_lattice_constant_A": 2.499, "faces_are_alike": true, "widest_straight_channel_radius_to_the_nuclei_A": 1.9, "buckling_A": 0.02, "cell_moment_muB": {"r²SCAN+rVV10": 0.0, "HSE06+rVV10": 0.0, "rev-vdW-DF2": 0.0, "RPBE": 0.0}, "highest_filled_and_lowest_empty_level_from_the_upper_vacuum_eV": {"r²SCAN+rVV10": [-6.04, -4.43], "HSE06+rVV10": [-6.59, -4.02]}, "about": "This is the lowest form that was found from starts near the plain cut. One whose atoms have hopped to other sites could be lower.", "largest_move_as_the_opening_relaxed_A": 0.24}, "free_atom_moment_muB": {"r²SCAN+rVV10": 1.0, "HSE06+rVV10": 1.0, "rev-vdW-DF2": 1.0, "RPBE": 1.0}, "outcome": "In r²SCAN+rVV10 the opening holds the atom 7.9 eV more tightly than the perfect sheet does, so getting away costs more than passing.", "energies": {"barrier_from_above_eV": {"r²SCAN+rVV10": 2.09, "HSE06+rVV10": 2.1, "rev-vdW-DF2": 2.24, "RPBE": 2.19}, "binding_energy_eV": {"r²SCAN+rVV10": 8.51, "HSE06+rVV10": 8.67, "rev-vdW-DF2": 8.36, "RPBE": 7.66}, "top_over_the_free_atom_eV": {"r²SCAN+rVV10": -6.42, "HSE06+rVV10": -6.58, "rev-vdW-DF2": -6.12, "RPBE": -5.47}, "deepest_minimum_over_the_solid_metal_eV": {"r²SCAN+rVV10": -4.17}, "top_over_the_solid_metal_eV": {"r²SCAN+rVV10": -2.09}, "deepest_minimum_over_an_adatom_on_the_perfect_sheet_eV": {"r²SCAN+rVV10": -7.89, "HSE06+rVV10": -8.15, "rev-vdW-DF2": -7.79, "RPBE": -7.72}, "top_over_an_adatom_on_the_perfect_sheet_eV": {"r²SCAN+rVV10": -5.81, "HSE06+rVV10": -6.05, "rev-vdW-DF2": -5.55, "RPBE": -5.52}}, "agreement": {"barrier_from_above": "The 4 functionals span 0.15 eV (7% of r²SCAN+rVV10's value), and agree on the sign.", "binding_energy": "The 4 functionals span 1.01 eV (12% of r²SCAN+rVV10's value), and agree on the sign.", "top_over_the_free_atom": "The 4 functionals span 1.11 eV (17% of r²SCAN+rVV10's value), and agree on the sign."}, "rates": {"about": "log₁₀ of the passages a second of an atom at the upper landing, by Arrhenius's law with an assumed, and not calculated, attempt frequency of 10¹³ per second. It leaves out getting away on the far side, and the atom's leaving by easier ways.", "at_100_C": {"r²SCAN+rVV10": -15.2, "HSE06+rVV10": -15.4, "rev-vdW-DF2": -17.3, "RPBE": -16.6, "spread_in_decades": 2.0}, "at_400_C": {"r²SCAN+rVV10": -2.6, "HSE06+rVV10": -2.7, "rev-vdW-DF2": -3.8, "RPBE": -3.4, "spread_in_decades": 1.1}}, "landing_from_above": {"height_A": 1.55, "nearest_neighbours_A": {"N": [2.1, 2.1], "B": [2.77, 2.77]}, "guest_hirshfeld_moment_muB": 0.52, "guest_bader_charge_e": 1.62, "largest_move_of_a_sheet_atom_A": 0.63, "cell_moment_muB": {"r²SCAN+rVV10": 1.0, "HSE06+rVV10": 1.0, "rev-vdW-DF2": 1.0, "RPBE": 1.0}, "highest_filled_and_lowest_empty_level_from_the_upper_vacuum_eV": {"r²SCAN+rVV10": [-3.18, -2.56], "HSE06+rVV10": [-3.32, -2.39]}}, "top_of_the_path": {"height_A": -0.0, "nearest_neighbours_A": {"N": [2.08, 2.08, 2.74, 2.74], "B": [2.41, 2.41, 2.66, 2.66, 2.78, 2.78]}, "guest_hirshfeld_moment_muB": 0.21, "guest_bader_charge_e": 1.92, "largest_move_of_a_sheet_atom_A": 1.03, "cell_moment_muB": {"r²SCAN+rVV10": 1.0, "HSE06+rVV10": 1.0, "rev-vdW-DF2": 1.0, "RPBE": 1.0}, "highest_filled_and_lowest_empty_level_from_the_upper_vacuum_eV": {"r²SCAN+rVV10": [-3.76, -2.24], "HSE06+rVV10": [-4.1, -2.15]}, "energy_of_bending_the_sheet_alone_eV": 2.55}, "path": {"about": "From above to below, in r²SCAN+rVV10. Energies count from the landing from above, and the images' include the smearing's entropy.", "steps": [{"minimum_eV": 0.0, "height_A": 1.55, "nearest_neighbours_A": {"N": [2.1, 2.1], "B": [2.77, 2.77]}}, {"hop": "climbed", "top_eV": 2.09, "images_height_A": [1.55, 1.44, 1.11, -0.0, -1.11, -1.44, -1.55], "images_eV": [0.0, 0.14, 0.62, 2.09, 0.6, 0.13, 0.0], "images_cell_moment_muB": [1.0, 1.0, 1.0, 1.0, 1.0, 1.0, 1.0]}, {"minimum_eV": 0.0, "height_A": -1.55, "nearest_neighbours_A": {"N": [2.1, 2.1], "B": [2.77, 2.77]}}], "crosses_this_far_from_the_axis_A": 0.5}, "structures": {"about": "Cartesian positions in Å, from r²SCAN+rVV10, of the guest and of 24 of the sheet's atoms about its way.", "cell": [[14.996, 0.0, 0.0], [-7.498, 12.987, 0.0], [0.0, 0.0, 14.0]], "empty": ["B -1.95 2.53 0.00", "N -0.71 1.88 0.00", "N -1.90 3.98 0.00", "B 1.90 -3.95 0.00", "B 0.79 -1.63 0.00", "N 1.93 -2.51 0.00", "B 1.81 0.13 0.00", "N 3.14 -0.41 0.00", "B 0.60 2.41 0.00", "N 1.81 1.63 0.00", "B -0.63 4.66 0.00", "N 0.61 3.90 0.00", "B 3.19 -1.84 0.00", "B 4.37 0.33 0.00", "B 3.07 2.43 0.00", "N -4.39 -0.34 0.00", "B -4.35 -1.78 0.00", "N -3.07 -2.48 0.00", "B -3.17 0.42 0.00", "N -1.98 -0.32 -0.01", "N -3.20 1.85 0.00", "B -0.57 -3.87 0.00", "B -1.79 -1.72 0.00", "N -0.51 -2.38 0.00"], "landing_from_above": ["Y -0.33 0.19 1.77", "B -1.88 2.55 0.37", "N -0.62 1.92 0.61", "N -1.89 3.98 0.10", "B 1.89 -3.95 -0.08", "B 0.75 -1.66 0.03", "N 1.91 -2.51 -0.08", "B 1.81 0.18 0.03", "N 3.13 -0.40 -0.08", "B 0.59 2.53 0.22", "N 1.80 1.69 0.10", "B -0.63 4.68 0.00", "N 0.63 3.96 0.01", "B 3.17 -1.83 -0.13", "B 4.37 0.34 -0.08", "B 3.08 2.46 0.02", "N -4.39 -0.36 0.10", "B -4.37 -1.80 0.00", "N -3.12 -2.52 0.00", "B -3.15 0.35 0.37", "N -1.98 -0.42 0.61", "N -3.14 1.81 0.36", "B -0.59 -3.89 0.02", "B -1.89 -1.78 0.22", "N -0.56 -2.40 0.10"], "top_of_the_path": ["Y -0.43 0.25 0.00", "B -1.89 2.59 -0.43", "N -0.69 2.05 -1.00", "N -1.89 4.01 -0.21", "B 1.90 -3.98 0.21", "B 0.76 -1.79 0.47", "N 1.94 -2.54 0.26", "B 1.93 0.24 -0.47", "N 3.17 -0.41 -0.27", "B 0.59 2.61 -0.68", "N 1.82 1.75 -0.46", "B -0.63 4.71 -0.25", "N 0.64 4.01 -0.37", "B 3.17 -1.83 0.00", "B 4.40 0.34 -0.22", "B 3.09 2.49 -0.28", "N -4.42 -0.37 0.21", "B -4.40 -1.81 0.25", "N -3.16 -2.56 0.37", "B -3.18 0.34 0.43", "N -2.12 -0.43 1.00", "N -3.07 1.77 0.00", "B -0.61 -3.92 0.28", "B -1.96 -1.82 0.68", "N -0.60 -2.45 0.45"]}, "run_times": ["relaxation with r²SCAN+rVV10 in our DFT code (2 atoms): 4 s on 8 vCPUs (AMD EPYC).", "starting structures, relaxed by the learned potential PET-MAD-S 1.6 (70 atoms): 67 s on 4 vCPUs (AMD EPYC).", "r²SCAN+rVV10 relaxations in our DFT code, with searches for lower electronic states, 21 runs (70 to 71 atoms): 45 to 178 s each on 16 vCPUs (AMD EPYC).", "a search for resting places and paths, by the learned potential PET-MAD-S 1.6 (71 atoms): 989 s on 8 vCPUs (AMD EPYC).", "r²SCAN+rVV10 climbing elastic band in our DFT code, with a search for lower electronic states at its top (71 atoms): 717 s on 16 vCPUs (AMD EPYC).", "single points in our DFT code, with searches for lower electronic states, by r²SCAN+rVV10, rev-vdW-DF2, RPBE, 4 runs (1 to 71 atoms): 96 to 134 s each on 16 vCPUs (AMD EPYC, Intel Xeon).", "HSE06+rVV10 single point in our DFT code, started from r²SCAN+rVV10's, with searches for lower electronic states, 4 runs (1 to 71 atoms): 16 to 25 s each on one H200.", "single points in our DFT code, with searches for lower electronic states, by r²SCAN+rVV10 (70 atoms): 87 s on 16 vCPUs (AMD EPYC).", "r²SCAN+rVV10 relaxation of the solid metal in our DFT code (2 atoms): 53 s on 8 vCPUs (AMD EPYC)."]}